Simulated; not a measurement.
{"material": "amorphous SiO₂/largely crystalline HfO₂ with an oxide layer of 75% C and 25% Lu", "family": "dipole layers between amorphous silica and largely crystalline hafnia", "design": {"dopant": "Lu", "codopant": "C", "share": 75}, "added_cations_1e14_per_cm2": {"C": 5.44, "Lu": 1.81}, "method": "Learned potentials made this structure. NEP89 quenched the two films, and PET-MAD relaxed them, and then, with every mass set to 25 u, melted the middle of the stack at 5000 K, held it at 3200 K for 4.5 ps, cooled it to 1400 K in 9 ps and then to 100 K, and relaxed it. r²SCAN at 500 eV (PAW, Γ point, dipole correction) then relaxed it for up to 12 steps, towards 0.12 eV/Å. Atoms tagged 0 stayed where the potentials put them, and those tagged 2 moved as one body. The undoped stacks' and crystalline oxides' values were calculated beforehand in the DFT code, with the same PAW files. A threshold shift is the vacuum step of a blank, which is the same stack with a layer of HfO₂, less this stack's. In trials with C alone, no chain of bonds joined the silica to the hafnia in 12 of 16 cells. The shift of such a cell is that of two separate faces with the oxide between them, and not of a bonded gate stack. About half of the carbon was free CO₂.", "check_against_measurements": "This method missed its check: for six elements, differences between mean shifts were 0.32 V off, where 0.25 was allowed and predicting no change gives 0.44. That supports a large change's direction, and not its size. The other quantities are unchecked. No measured shift was compared for C. No measured shift was compared for Lu.", "limits": "There is no silicon channel, gate metal or fixed charge, and the layer was put at the interface by hand. The potentials have no explicit long-range electrostatics. PET-MAD's energies favour large dipoles more than r²SCAN's do, so it probably exaggerates differences between layers. The slab's free faces can set its gap. The melt's height is fixed by an assumed volume for each oxide, which the added thickness mostly repeats.", "note": "This is one small glass. Its step scatters from glass to glass by 0.6 to 1.2 V, depending on the layer, so only the mean of many is a prediction. A state's shares are as the DFT code divides it among the atoms, and another division would give other shares.", "zero_of_the_shifts": "The blank only adds HfO₂ to HfO₂, which should shift nothing, yet its vacuum step lies 0.26 ± 0.05 V from that of the stack with no layer, for an unknown cause. So the zero of these shifts is unsure by about that much, and those from the blank were mostly more negative than the measured ones.", "threshold_shift_of_all_cells_V": {"mean": -0.466, "standard_error": 0.112, "cells": 119, "mean_from_the_stack_with_no_layer": -0.196}, "r2SCAN": {"vacuum_step_hafnia_less_silica_eV": -2.371, "slab_gap_eV": 3.64, "highest_filled_state_shares": {"O": 0.92, "Si": 0.04, "Hf": 0.0, "C": 0.0, "Lu": 0.04}, "lowest_empty_state_shares": {"O": 0.39, "Si": 0.0, "Hf": 0.61, "C": 0.0, "Lu": 0.0}, "threshold_shift_V": 1.637, "largest_force_left_eV_per_angstrom": 1.486, "dopants": {"C": {"effective_coordination_number": 2.26, "oxygen_bond_angstrom": 1.202, "share_of_its_oxygens_on_Si": 0.0, "share_of_its_oxygens_on_Hf": 0.36}, "Lu": {"effective_coordination_number": 5.58, "oxygen_bond_angstrom": 2.237, "share_of_its_oxygens_on_Si": 0.15, "share_of_its_oxygens_on_Hf": 0.62}}, "Si_O_Si_bridges": 47, "oxygens_on_one_Si": 2, "O_O_bonds": 0}, "structure_from_the_learned_potentials": {"cell_angstrom": [10.5, 10.5, 30.0], "elements": "O O Si O O O O O O O Si O O O Si Si O O Si Si O O Si Si O O Si O Si Si O Si Si Si Si Si O Si Si O Si O Si O O O O O Si O O O O O O Si O O O O O O O Si O O Si O O O O O O Hf Hf Hf O O O Hf O O O O O Hf O O O Hf Hf Hf O O O Hf O O O O O Hf O O O O O O O Hf O O O O Hf O Hf O O Hf Hf O O O Hf O O O O O Hf O Hf Hf Hf Hf O Hf O O O Hf O Hf O C O O O O O C O O O C O O O O C O C Lu C Lu O", "tags": "10100010110100101111011010000011100011111111101011110000100000100001011122112221211122111112122221211212212122121111121221112222222111121112222111111111111111111111111", "positions_angstrom": [[8.373, 8.747, 9.994], [10.096, 2.97, 6.055], [0.942, 9.741, 11.166], [10.276, 7.886, 8.178], [8.275, 9.634, 7.535], [0.673, 5.413, 7.296], [8.327, 4.6, 10.398], [6.567, 9.819, 5.39], [1.174, 6.311, 9.759], [1.009, 0.723, 11.789], [7.968, 6.648, 6.404], [6.855, 4.932, 12.885], [10.433, 0.871, 7.599], [6.603, 4.826, 8.396], [6.716, 6.538, 12.386], [10.237, 1.318, 6.045], [4.45, 3.574, 13.046], [9.458, 1.936, 12.855], [8.125, 1.49, 11.979], [2.481, 5.611, 10.435], [8.426, 7.992, 5.548], [2.87, 4.431, 9.373], [5.974, 3.658, 12.341], [3.906, 7.888, 7.954], [2.231, 8.844, 11.42], [9.047, 0.356, 5.42], [1.273, 0.52, 8.43], [5.052, 3.951, 6.574], [8.095, 9.594, 5.922], [8.754, 8.41, 8.486], [5.778, 3.912, 10.739], [3.701, 8.356, 10.886], [3.071, 2.826, 9.512], [2.573, 0.771, 5.89], [4.541, 2.48, 7.025], [5.128, 10.182, 6.055], [3.273, 2.473, 11.071], [0.432, 2.171, 12.195], [8.566, 8.92, 11.589], [7.95, 7.663, 12.422], [6.786, 4.976, 10.002], [4.715, 9.034, 11.893], [2.96, 3.443, 12.327], [2.337, 4.861, 11.864], [3.601, 6.721, 10.771], [2.347, 10.496, 7.326], [6.786, 2.258, 12.5], [4.578, 6.407, 7.805], [9.287, 3.349, 10.02], [0.147, 3.207, 10.937], [6.482, 6.391, 10.752], [8.457, 1.982, 10.429], [7.896, 7.128, 7.973], [5.435, 1.147, 6.737], [3.135, 2.264, 6.229], [9.962, 4.317, 7.017], [7.928, 10.37, 12.033], [4.354, 2.448, 8.632], [2.32, 7.533, 7.715], [6.473, 6.124, 6.047], [8.878, 5.3, 6.294], [1.109, 0.936, 5.21], [4.023, 8.724, 9.336], [0.96, 6.769, 8.19], [9.624, 3.639, 8.464], [4.681, 8.892, 6.94], [5.628, 5.337, 7.197], [1.824, 1.923, 9.021], [3.78, 10.468, 5.131], [10.171, 8.977, 11.801], [1.669, 2.776, 13.117], [0.863, 9.969, 9.558], [5.747, 5.664, 22.858], [7.002, 2.162, 24.44], [5.976, 2.36, 18.528], [3.302, 2.196, 20.647], [8.47, 5.666, 23.045], [5.748, 2.163, 22.858], [5.71, 0.413, 24.815], [3.561, 7.422, 19.242], [5.708, 7.419, 24.814], [3.192, 7.977, 15.034], [9.236, 2.033, 19.143], [6.843, 3.874, 17.424], [0.455, 3.915, 24.806], [9.586, 7.414, 23.333], [2.449, 8.784, 20.056], [10.193, 7.414, 21.161], [9.679, 3.96, 21.172], [0.782, 9.387, 20.755], [6.06, 9.352, 17.12], [7.004, 9.161, 24.44], [10.065, 9.13, 19.18], [3.222, 2.165, 23.054], [5.75, 9.159, 22.856], [9.585, 3.914, 23.332], [0.456, 0.414, 24.807], [7.617, 6.037, 20.445], [8.472, 9.163, 23.046], [1.626, 3.458, 20.457], [4.389, 0.452, 21.226], [4.334, 7.417, 23.344], [3.044, 7.616, 17.228], [8.152, 7.412, 24.863], [2.897, 3.914, 24.866], [4.819, 7.447, 21.06], [5.709, 3.917, 24.815], [5.13, 5.92, 18.793], [8.149, 3.914, 24.858], [1.747, 9.163, 24.44], [4.313, 3.911, 21.263], [0.455, 7.414, 24.807], [3.101, 2.071, 15.74], [7.95, 6.348, 17.933], [5.757, 5.365, 20.717], [4.087, 2.332, 18.873], [8.509, 0.053, 19.298], [0.498, 5.658, 22.85], [6.621, 3.64, 19.978], [1.748, 5.662, 24.438], [7.004, 5.664, 24.44], [2.457, 6.03, 20.02], [7.626, 8.916, 20.337], [7.934, 9.602, 17.662], [9.585, 0.415, 23.334], [3.22, 9.167, 23.054], [2.896, 0.415, 24.869], [3.22, 5.666, 23.052], [0.495, 2.162, 22.852], [8.151, 0.413, 24.861], [4.336, 0.415, 23.345], [9.652, 0.342, 21.19], [6.259, 5.826, 17.168], [8.844, 7.38, 19.508], [5.694, 9.442, 20.691], [4.336, 3.917, 23.343], [6.582, 0.69, 19.55], [0.052, 2.166, 20.709], [10.356, 7.228, 16.474], [0.497, 9.16, 22.852], [8.468, 2.163, 23.046], [1.749, 2.164, 24.438], [2.894, 7.414, 24.867], [0.782, 5.428, 20.749], [6.352, 10.195, 15.104], [0.888, 4.247, 17.116], [2.569, 5.252, 14.626], [5.63, 7.045, 13.422], [7.351, 1.737, 15.096], [4.6, 5.101, 15.72], [10.129, 5.738, 19.187], [3.384, 8.36, 16.224], [1.996, 4.51, 17.292], [10.275, 3.951, 16.955], [3.62, 0.545, 14.076], [3.348, 1.3, 14.92], [6.03, 1.048, 16.807], [10.444, 9.093, 15.098], [3.983, 9.494, 16.417], [5.996, 7.593, 16.267], [10.398, 8.162, 15.784], [1.639, 0.853, 20.546], [3.58, 5.202, 15.159], [4.908, 8.868, 13.924], [6.638, 0.915, 15.577], [8.477, 4.31, 19.059], [5.121, 8.878, 18.858]]}, "structure_after_r2SCAN": {"cell_angstrom": [10.5, 10.5, 30.0], "elements": "O O Si O O O O O O O Si O O O Si Si O O Si Si O O Si Si O O Si O Si Si O Si Si Si Si Si O Si Si O Si O Si O O O O O Si O O O O O O Si O O O O O O O Si O O Si O O O O O O Hf Hf Hf O O O Hf O O O O O Hf O O O Hf Hf Hf O O O Hf O O O O O Hf O O O O O O O Hf O O O O Hf O Hf O O Hf Hf O O O Hf O O O O O Hf O Hf Hf Hf Hf O Hf O O O Hf O Hf O C O O O O O C O O O C O O O O C O C Lu C Lu O", "tags": "10100010110100101111011010000011100011111111101011110000100000100001011122112221211122111112122221211212212122121111121221112222222111121112222111111111111111111111111", "positions_angstrom": [[8.399, 8.747, 9.999], [10.096, 2.97, 6.055], [0.987, 9.751, 11.166], [10.276, 7.886, 8.178], [8.275, 9.634, 7.535], [0.673, 5.413, 7.296], [8.305, 4.533, 10.414], [6.567, 9.819, 5.39], [1.186, 6.314, 9.766], [1.015, 0.73, 11.794], [7.968, 6.648, 6.404], [6.863, 4.892, 12.879], [10.433, 0.871, 7.599], [6.603, 4.826, 8.396], [6.768, 6.503, 12.396], [10.237, 1.318, 6.045], [4.479, 3.508, 13.046], [9.461, 1.92, 12.849], [8.166, 1.452, 11.927], [2.487, 5.606, 10.449], [8.426, 7.992, 5.548], [2.874, 4.429, 9.386], [5.989, 3.609, 12.33], [3.906, 7.888, 7.954], [2.299, 8.897, 11.443], [9.047, 0.356, 5.42], [1.273, 0.52, 8.43], [5.052, 3.951, 6.574], [8.095, 9.594, 5.922], [8.754, 8.41, 8.486], [5.751, 3.915, 10.742], [3.738, 8.347, 10.901], [3.069, 2.822, 9.51], [2.573, 0.771, 5.89], [4.541, 2.48, 7.025], [5.128, 10.182, 6.055], [3.268, 2.461, 11.07], [0.444, 2.181, 12.198], [8.628, 8.886, 11.585], [8.02, 7.621, 12.412], [6.78, 4.953, 10.004], [4.788, 8.988, 11.908], [2.983, 3.425, 12.336], [2.371, 4.85, 11.881], [3.605, 6.718, 10.799], [2.347, 10.496, 7.326], [6.807, 2.2, 12.388], [4.578, 6.407, 7.805], [9.305, 3.323, 10.01], [0.152, 3.226, 10.953], [6.509, 6.375, 10.768], [8.541, 1.907, 10.386], [7.896, 7.128, 7.973], [5.435, 1.147, 6.737], [3.135, 2.264, 6.229], [9.962, 4.317, 7.017], [7.973, 10.327, 12.055], [4.354, 2.448, 8.632], [2.32, 7.533, 7.715], [6.473, 6.124, 6.047], [8.878, 5.3, 6.294], [1.109, 0.936, 5.21], [4.046, 8.706, 9.348], [0.96, 6.769, 8.19], [9.624, 3.639, 8.464], [4.681, 8.892, 6.94], [5.628, 5.337, 7.197], [1.814, 1.927, 9.025], [3.78, 10.468, 5.131], [10.23, 8.955, 11.804], [1.678, 2.778, 13.128], [0.886, 9.962, 9.562], [6.195, 6.06, 22.935], [7.45, 2.558, 24.517], [6.375, 2.748, 18.647], [3.713, 2.591, 20.751], [8.918, 6.062, 23.122], [6.196, 2.558, 22.934], [6.158, 0.809, 24.891], [3.992, 7.808, 19.327], [6.156, 7.815, 24.891], [3.576, 8.143, 15.12], [9.66, 2.431, 19.218], [7.27, 4.241, 17.549], [0.903, 4.31, 24.883], [10.034, 7.81, 23.41], [2.862, 9.175, 20.112], [10.628, 7.811, 21.235], [10.109, 4.351, 21.253], [1.198, 9.776, 20.817], [6.451, 9.713, 17.13], [7.452, 9.557, 24.517], [10.474, 9.525, 19.242], [3.67, 2.561, 23.131], [6.198, 9.555, 22.933], [10.032, 4.31, 23.409], [0.904, 0.81, 24.884], [8.042, 6.434, 20.54], [8.92, 9.559, 23.123], [2.044, 3.85, 20.548], [4.819, 0.85, 21.302], [4.782, 7.813, 23.421], [3.415, 7.905, 17.33], [8.599, 7.808, 24.94], [3.344, 4.31, 24.943], [5.244, 7.854, 21.133], [6.156, 4.312, 24.892], [5.586, 6.33, 18.864], [8.597, 4.31, 24.935], [2.195, 9.559, 24.516], [4.735, 4.305, 21.352], [0.902, 7.81, 24.884], [2.902, 1.82, 15.748], [8.348, 6.741, 18.028], [6.184, 5.758, 20.79], [4.496, 2.753, 18.988], [8.926, 0.443, 19.344], [0.946, 6.054, 22.927], [7.043, 4.034, 20.096], [2.196, 6.058, 24.515], [7.451, 6.06, 24.516], [2.909, 6.398, 20.099], [8.052, 9.31, 20.386], [8.313, 10.066, 17.687], [10.033, 0.811, 23.411], [3.668, 9.563, 23.131], [3.344, 0.811, 24.946], [3.668, 6.062, 23.129], [0.943, 2.558, 22.929], [8.599, 0.809, 24.938], [4.784, 0.811, 23.422], [10.07, 0.736, 21.262], [6.689, 6.181, 17.222], [9.27, 7.753, 19.591], [6.126, 9.845, 20.746], [4.784, 4.312, 23.42], [7.02, 1.103, 19.674], [0.474, 2.554, 20.784], [10.735, 7.845, 16.662], [0.945, 9.555, 22.929], [8.916, 2.559, 23.122], [2.197, 2.56, 24.515], [3.342, 7.81, 24.944], [1.226, 5.813, 20.819], [6.523, 10.689, 15.152], [0.932, 4.595, 17.079], [3.091, 5.463, 14.551], [5.755, 7.072, 13.484], [6.74, 2.47, 15.03], [4.988, 5.36, 15.873], [10.564, 6.122, 19.264], [3.766, 8.592, 16.287], [2.078, 4.746, 17.122], [10.282, 4.396, 17.032], [3.618, 0.498, 13.974], [3.25, 1.153, 14.873], [6.235, 1.4, 16.971], [11.436, 9.961, 15.921], [4.357, 9.729, 16.433], [6.442, 7.944, 16.275], [11.085, 8.906, 16.291], [2.052, 1.238, 20.636], [4.046, 5.448, 15.18], [5.238, 9.014, 13.909], [6.501, 1.453, 15.615], [8.895, 4.683, 19.158], [5.553, 9.275, 18.908]]}, "run_times": ["melt and quench of 2 cells with the learned potential PET-MAD, 64 runs (167 atoms): 2,391 to 5,762 s each on 4 vCPUs (AMD EPYC, Intel Xeon).", "r²SCAN relaxation, 122 runs (167 atoms): 195 to 1,183 s each on 16 vCPUs (AMD EPYC, Intel Xeon).", "HSE06 single point, 4 runs (167 atoms): 502 to 599 s each on 16 vCPUs (AMD EPYC).", "r²SCAN relaxation (167 atoms): 534 s on 16 vCPUs (AMD EPYC)."]}